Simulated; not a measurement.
{"formula": "Ba2MgAu3Al4", "space_group": "P-4m2", "property": "Bader charges", "method": {"name": "r²SCAN, with Bader's analysis of the density", "program": "our DFT code", "known_error": "In our tests on over 100 crystals, our DFT code's and VASP's mean charges of an element differed by 0.01 e in the median, and by about 0.3 e at most, in perchlorates, where our DFT code's match a calculation with all the electrons."}, "notes": ["Sites are numbered by element in the order of the structure's list, and are given only where an element's atoms differ by 0.05 e or more.", "A Bader charge is not an oxidation state: in a salt it's usually smaller, and in an alloy it also counts how the atoms share the space.", "Our own script averages the atoms' charges, and gives any maximum of the density on a bond between two like atoms of a non-metal or metalloid to those atoms.", "Electrons between the atoms, as in an electride, count as an atom's unless the density has a maximum there.", "The values leave out spin–orbit coupling."], "values": {"mean_charges_e": {"Ba": 1.22, "Mg": 1.37, "Au": -2.32, "Al": 0.79}, "charges_of_unlike_sites_e": {"Au1": -1.96, "Au2": -2.5, "Al1": 1.43, "Al2": 1.45, "Al3": 0.13}, "mean_basin_volumes_Å3": {"Ba": 26.0, "Mg": 8.4, "Au": 35.9, "Al": 16.5}}, "structure": {"cell": {"a": 4.604, "c": 11.037}, "sites": [["Ba", "2g", 0, 0.5, 0.2547], ["Mg", "1a", 0, 0, 0], ["Au", "1b", 0.5, 0.5, 0], ["Au", "2g", 0, 0.5, 0.6186], ["Al", "1c", 0.5, 0.5, 0.5], ["Al", "1d", 0, 0, 0.5], ["Al", "2g", 0, 0.5, 0.8603]], "relaxed_in": "r²SCAN", "starting_structure": "a calculated one from the Alexandria database"}, "ground_state": {"method": "r²SCAN", "program": "our DFT code", "energy_above_hull_meV_per_atom": 88, "magnetic_order": "none"}, "run_times": {"this_property": ["Our DFT code, r²SCAN single point with Bader charges (10 atoms, 384 k-points): 33 s on 4 vCPUs (AMD EPYC)."]}}